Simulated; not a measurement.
{"formula": "GaAl3P4", "space_group": "P-43m", "property": "a dopant's or impurity's charge states, levels and formation energy", "of": {"defect": "Pt on Ga's site"}, "series": ["Guests on Ga's site in GaAl3P4 (P-43m)", "Pt on Ga's site in different crystals"], "results": {"r²SCAN": {"method": {"name": "r²SCAN supercell at one k-point, searched from several starting structures in PBEsol, corrected for its size, and set against HSE06's band edges, with the energies of the states that are stable or nearly so from a larger supercell of 96 atoms", "program": "VASP 6.6.1 for the supercells and the alignment of the band edges, and our DFT code for the host's permittivities, gap in HSE06 and competing phases, with our own scripts for the search, the relaxations and the size correction", "known_error": "As it's run here, against 33 measured levels of 4d and 5d metals on a site (21 in Si or Ge), this method was 0.18 eV off on average, or 14% of the gap (35% at worst), and mostly too high, where guessing mid-gap is 26% off. Any that it didn't find in the gap (5) count as at its edge. That passed our mark. The tests of the method as it's run here weren't blind: the calculation, and our rules for which values count, were refined after results on those cases had been seen, though nothing was fitted to them. Formation energies were checked only for 8 interstitial 3d metals in Si, and were 0.43 eV (16%) from measured ones on average, and mostly too low.", "formation_energies": "They are VASP's, all raised by 0.01 eV, which is our DFT code's difference from it on single points at a charge of 0, each with its own elements. That is because VASP's PAW files here are lighter."}, "values": {"host_band_gap_in_HSE06_eV": 2.31, "stable_charges": [2, 1, 0, -1, -2], "transition_levels": [{"charges": "+2/+1", "above_valence_band_eV": 0.16, "below_conduction_band_eV": 2.15}, {"charges": "+1/0", "above_valence_band_eV": 0.65, "below_conduction_band_eV": 1.66}, {"charges": "0/-1", "above_valence_band_eV": 1.38, "below_conduction_band_eV": 0.93}, {"charges": "-1/-2", "above_valence_band_eV": 1.91, "below_conduction_band_eV": 0.4}], "formation_energy_with_fermi_level_at_valence_band_top_eV": {"+3": 2.6, "+2": 2.08, "+1": 2.24, "0": 2.89, "-1": 4.26, "-2": 6.17, "-3": 8.69}, "formation_energy_with_fermi_level_in_mid_gap_eV": 2.89, "growth_for_these_energies": {"favours_the_defect": "most", "chemical_potentials_from_elements_at_0_K_eV": {"Pt": -1.29, "Ga": -0.5}, "in_equilibrium_with": ["solid GaP from the Materials Project", "solid AlP from the Materials Project", "solid PtP₂ from the Materials Project", "solid Pt₂Al₃ from the Materials Project"]}, "unpaired_electrons": {"+2": 1, "+1": null, "0": null, "-1": null, "-2": 1}, "capture_of_a_carrier": {"charge_before": -1, "captures": "hole", "zero_phonon_line_eV": 1.38, "relaxation_energy_eV": 0.21, "mean_phonon_energy_meV": 35, "huang_rhys_factor": 6.0, "classical_barrier_to_nonradiative_capture_eV": 1.61, "emission_peak_if_radiative_eV": 1.17, "emission_width_at_300_K_eV": 0.26}}, "bader_charges": {"method": "Bader's partition of r²SCAN's density in our DFT code, on VASP's structures and spins, in units of e. They are usually much smaller than formal charges.", "by_the_cell's_charge": {"+2": {"guest": -0.23, "atom_that_it_replaces": 0.92, "nearest_neighbours": [{"element": "P", "count": 4, "mean_charge": -1.32, "in_the_perfect_crystal": -1.89}]}, "+1": {"guest": -0.25, "atom_that_it_replaces": 0.92, "nearest_neighbours": [{"element": "P", "count": 4, "mean_charge": -1.45, "in_the_perfect_crystal": -1.89}]}, "0": {"guest": -0.22, "atom_that_it_replaces": 0.92, "nearest_neighbours": [{"element": "P", "count": 4, "mean_charge": -1.6, "in_the_perfect_crystal": -1.89}]}, "−1": {"guest": -0.29, "atom_that_it_replaces": 0.92, "nearest_neighbours": [{"element": "P", "count": 4, "mean_charge": -1.73, "in_the_perfect_crystal": -1.89}]}, "−2": {"guest": -0.4, "atom_that_it_replaces": 0.92, "nearest_neighbours": [{"element": "P", "count": 4, "mean_charge": -1.84, "in_the_perfect_crystal": -1.89}]}}}, "second_code": {"method": "Our DFT code repeated the stable states in r²SCAN as single points on VASP's structures and spins, with its own PAW files and its own energies of the elements. It then searched each for a lower electronic state, with the spin free and the atoms held. The structures, the band edges, any change in a larger supercell and any hydrogen-like estimate are taken from the first calculation, so those aren't checked.", "levels_above_valence_band": {"(+2/+1)": {"VASP_eV": 0.16, "dft_eV": 0.17, "difference_as_percent_of_the_gap": 0.3}, "(+1/0)": {"VASP_eV": 0.65, "dft_eV": 0.66, "difference_as_percent_of_the_gap": 0.3}, "(0/−1)": {"VASP_eV": 1.38, "dft_eV": 1.37, "difference_as_percent_of_the_gap": -0.1}, "(−1/−2)": {"VASP_eV": 1.91, "dft_eV": 1.9, "difference_as_percent_of_the_gap": -0.2}}, "formation_energy_from_the_elements_in_mid_gap": {"VASP_eV": 2.1, "dft_eV": 2.1, "difference_as_percent": 0.4}, "search_by_charge": {"+2": "It found no state more than 0.05 eV lower.", "+1": "It found no state more than 0.05 eV lower.", "0": "It found no state more than 0.05 eV lower.", "−1": "It found no state more than 0.05 eV lower.", "−2": "It found no state more than 0.05 eV lower."}}, "g0w0": {"method": "Our DFT code ran G₀W₀ from r²SCAN, without spin–orbit coupling, on the host's own cell, with a k-mesh of 3×3×3, and on the defect's closed shells, with the supercell's 48 sites and one k-point. A closed shell's quasiparticle gives the level with the atoms held, and our own code corrects that for the cell's size, taking its charge as a point. VASP's energy of the relaxation that follows is added where an electron leaves, and subtracted where one arrives. A level that takes several electrons at once is the mean of its steps. These levels weren't converged in the cell's size or checked against measurements, and a d or f level can depend strongly on the functional from which G₀W₀ starts.", "host's_gap_eV": 2.62, "levels": {"(+2/+1)": {"r²SCAN's_level_as_percent_of_HSE06's_gap": 7, "doubt": "Our DFT code warned of this quasiparticle, or it mixes several of r²SCAN's orbitals.", "G₀W₀'s_level_above_its_valence_band_eV": 0.27, "as_percent_of_its_gap": 10, "steps": [{"from_charge": 1, "to_charge": 2, "G₀W₀'s_level_with_the_atoms_held_eV": -0.04, "r²SCAN's_relaxation_energy_eV": 0.15, "change_in_a_larger_supercell_eV": 0.17}]}}}}, "HSE06": {"method": {"name": "HSE06 supercell at one k-point, with the atoms relaxed from where r²SCAN left them after a search in PBEsol, and corrected for its size, with r²SCAN's changes of energy in a larger supercell of 96 atoms", "program": "Our DFT code, after the semilocal runs in VASP 6.6.1, with our own scripts for the search, the relaxations and the size correction", "known_error": "As it's run here, against 33 measured levels of 4d and 5d metals on a site (21 in Si or Ge), this method was 0.12 eV off on average, or 10% of the gap (32% at worst), and mostly too high, where guessing mid-gap is 26% off. Any that it didn't find in the gap (6) count as at its edge. That passed our mark. The tests of the method as it's run here weren't blind: the calculation, and our rules for which values count, were refined after results on those cases had been seen, though nothing was fitted to them."}, "values": {"host_band_gap_eV": 2.31, "stable_charges": [1, 0, -1, -2], "transition_levels": [{"charges": "+1/0", "above_valence_band_eV": 0.59, "below_conduction_band_eV": 1.71}, {"charges": "0/-1", "above_valence_band_eV": 1.28, "below_conduction_band_eV": 1.03}, {"charges": "-1/-2", "above_valence_band_eV": 1.84, "below_conduction_band_eV": 0.46}], "capture_of_a_carrier": {"charge_before": -1, "captures": "hole", "zero_phonon_line_eV": 1.28, "relaxation_energy_eV": 0.26, "mean_phonon_energy_meV": 35, "huang_rhys_factor": 7.5, "classical_barrier_to_nonradiative_capture_eV": 0.99, "emission_peak_if_radiative_eV": 1.02, "emission_width_at_300_K_eV": 0.29}}}, "DD-RSH-CAM": {"method": {"name": "DD-RSH-CAM supercell at one k-point, with the atoms relaxed from where r²SCAN left them after a search in PBEsol, and corrected for its size, with r²SCAN's changes of energy in a larger supercell of 96 atoms", "program": "Our DFT code, after the semilocal runs in VASP 6.6.1, with our own scripts for the search, the relaxations and the size correction", "known_error": "As it's run here, against 31 measured levels of 4d and 5d metals on a site (21 in Si or Ge), this method was 0.17 eV off on average, or 13% of the gap (32% at worst), and mostly too high, where guessing mid-gap is 25% off. Any that it didn't find in the gap (6) count as at its edge. That passed our mark. It gave no value for 2 more. The tests of the method as it's run here weren't blind: the calculation, and our rules for which values count, were refined after results on those cases had been seen, though nothing was fitted to them."}, "values": {"host_band_gap_eV": 2.46, "stable_charges": [2, 1, 0, -1, -2], "transition_levels": [{"charges": "+2/+1", "above_valence_band_eV": 0.08, "below_conduction_band_eV": 2.39}, {"charges": "+1/0", "above_valence_band_eV": 0.67, "below_conduction_band_eV": 1.79}, {"charges": "0/-1", "above_valence_band_eV": 1.38, "below_conduction_band_eV": 1.08}, {"charges": "-1/-2", "above_valence_band_eV": 1.96, "below_conduction_band_eV": 0.5}], "capture_of_a_carrier": {"charge_before": -1, "captures": "hole", "zero_phonon_line_eV": 1.38, "relaxation_energy_eV": 0.28, "mean_phonon_energy_meV": 35, "huang_rhys_factor": 7.9, "classical_barrier_to_nonradiative_capture_eV": 1.11, "emission_peak_if_radiative_eV": 1.11, "emission_width_at_300_K_eV": 0.3}}}}, "agreement": "The functionals r²SCAN, HSE06 and DD-RSH-CAM agree that this defect can turn positive (a donor level) or negative (an acceptor level), but not on its charges: in r²SCAN and DD-RSH-CAM it is stable at a charge of +2, +1, 0, −1 and −2; in HSE06 at +1, 0, −1 and −2. A level counts here however deep it is, and needn't dope the crystal. Of the levels that can be compared, (0/−1) differs most: r²SCAN, HSE06 and DD-RSH-CAM put it 60%, 55% and 56% of the way up their gaps, and differ by 5% of the gap. These results aren't independent: the hybrids start from r²SCAN's structures and spins, or from each other's, and try no other charge, and r²SCAN takes HSE06's band edges.", "formation_energy_from_the_elements_in_mid_gap": {"about": "The guest comes from its element at 0 K, and any atom that it replaces returns to its own, so no compound limits their chemical potentials. The Fermi level is in the middle of HSE06's gap, and each method has its own lowest charge there. The elements have r²SCAN's structures and magnetic orders in each method, but for weak moments and moves worth under 0.05 eV, and any change that r²SCAN found in a larger supercell is added in each. Unless it's noted otherwise, the r²SCAN and rev-vdW-DF2 values are VASP's, shifted by our DFT code's difference from it on single points in r²SCAN. The HSE06 value comes from the same code and supercells as its levels, with no dispersion forces. The rev-vdW-DF2 value comes from single points in VASP on r²SCAN's structures and spins, at each charge within 0.5 eV of the lowest in r²SCAN. HSE06's and rev-vdW-DF2's formation energies haven't been checked against measurements. HSE06's value rests on elemental Pt, and a hybrid is poorly suited to a metal with partly filled d bands.", "r²SCAN": {"program": "VASP, shifted towards our DFT code", "charge": 0, "energy_eV": 2.1}, "HSE06": {"program": "our DFT code", "charge": 0, "energy_eV": 2.07, "by_charge_with_fermi_level_at_valence_band_top_eV": {"+1": 1.48, "0": 2.07, "−1": 3.35, "−2": 5.2}}, "rev-vdW-DF2": {"program": "VASP, shifted towards our DFT code", "charge": 0, "energy_eV": 2.13}, "agreement": {"on_the_sign": "they agree", "spread_eV": 0.06, "spread_as_percent_of_the_mean_size": 3}}, "explaining_quantities": {"about": "These are for the first supercell, and the charges that came out stable, except those whose energy is only an estimate. Each functional relaxes from the last one's structure, and stops once it's predicted to gain under 8 meV more (16 in r²SCAN, after its first step), so distances may be a few hundredths of an Å off its own minimum, or still the last one's. One k-point can split bonds that should be equal, by as much as 6% for a soft centre in a narrow gap, and so a splitting of that size doesn't show a real distortion. A guest's move off its site may be false too. Orbitals are Kohn–Sham ones at the supercell's one k-point, which misses the band edges, and count from that functional's own valence-band top with no correction for the cell's charge, so they aren't transition levels. The nearest atoms needn't all be bonded.", "host_band_edges_on_r²SCAN's_structure_with_the_mean_potentials_aligned": {"r²SCAN": {"valence_band_top_eV": 0.0, "conduction_band_bottom_eV": 1.94}, "HSE06": {"valence_band_top_eV": -0.29, "conduction_band_bottom_eV": 2.02}}, "host_static_permittivity_in_r²SCAN_principal_values": [10.0, 10.0, 10.0], "r²SCAN": {"moments_and_shares": "within VASP's atomic spheres", "nearest_atoms_of_the_replaced_atom_Å": {"P": [2.37, 2.37, 2.37, 2.37]}, "by_charge": {"+2": {"nearest_atoms_Å": {"P": [2.33, 2.33, 2.34, 2.34]}, "guest_off_its_site_Å": 0.05, "largest_move_of_a_host_atom_Å": 0.09, "the_cell's_moment_μB": 1, "moment_on_the_guest_μB": 0.25, "highest_filled_orbital": {"eV": -0.18, "percent_on_the_guest": 36}, "lowest_empty_orbital": {"eV": 0.2, "percent_on_the_guest": 43}}, "+1": {"is_settled": false, "nearest_atoms_Å": {"P": [2.33, 2.34, 2.35, 2.35]}, "guest_off_its_site_Å": 0.13, "largest_move_of_a_host_atom_Å": 0.17, "the_cell's_moment_μB": 0, "highest_filled_orbital": {"eV": 0.1, "percent_on_the_guest": 42}, "lowest_empty_orbital": {"eV": 0.53, "percent_on_the_guest": 45}}, "0": {"is_settled": false, "nearest_atoms_Å": {"P": [2.37, 2.37, 2.37, 2.37]}, "guest_off_its_site_Å": 0.0, "largest_move_of_a_host_atom_Å": 0.01, "the_cell's_moment_μB": 3, "moment_on_the_guest_μB": 0.9, "highest_filled_orbital": {"eV": 0.3, "percent_on_the_guest": 44}, "lowest_empty_orbital": {"eV": 0.89, "percent_on_the_guest": 53}}, "-1": {"is_settled": false, "nearest_atoms_Å": {"P": [2.35, 2.36, 2.39, 2.39]}, "guest_off_its_site_Å": 0.14, "largest_move_of_a_host_atom_Å": 0.11, "the_cell's_moment_μB": 2, "moment_on_the_guest_μB": 0.66, "highest_filled_orbital": {"eV": 0.77, "percent_on_the_guest": 53}, "lowest_empty_orbital": {"eV": 1.34, "percent_on_the_guest": 56}}, "-2": {"nearest_atoms_Å": {"P": [2.36, 2.36, 2.37, 2.37]}, "guest_off_its_site_Å": 0.01, "largest_move_of_a_host_atom_Å": 0.08, "the_cell's_moment_μB": 1, "moment_on_the_guest_μB": 0.35, "highest_filled_orbital": {"eV": 1.22, "percent_on_the_guest": 58}, "lowest_empty_orbital": {"eV": 1.64, "percent_on_the_guest": 58}}}}, "HSE06": {"moments_and_shares": "Hirshfeld's and Voronoi's, in our DFT code", "nearest_atoms_of_the_replaced_atom_Å": {"P": [2.37, 2.37, 2.37, 2.37]}, "by_charge": {"+1": {"nearest_atoms_Å": {"P": [2.32, 2.32, 2.33, 2.33]}, "guest_off_its_site_Å": 0.14, "largest_move_of_a_host_atom_Å": 0.2, "the_cell's_moment_μB": 0, "highest_filled_orbital": {"eV": -0.05, "percent_on_the_guest": 20}, "lowest_empty_orbital": {"eV": 0.98, "percent_on_the_guest": 26}}, "0": {"nearest_atoms_Å": {"P": [2.36, 2.36, 2.36, 2.36]}, "guest_off_its_site_Å": 0.0, "largest_move_of_a_host_atom_Å": 0.02, "the_cell's_moment_μB": 3, "moment_on_the_guest_μB": 1.04, "highest_filled_orbital": {"eV": 0.23, "percent_on_the_guest": 24}, "lowest_empty_orbital": {"eV": 1.33, "percent_on_the_guest": 30}}, "-1": {"nearest_atoms_Å": {"P": [2.35, 2.35, 2.37, 2.37]}, "guest_off_its_site_Å": 0.16, "largest_move_of_a_host_atom_Å": 0.12, "the_cell's_moment_μB": 2, "moment_on_the_guest_μB": 0.77, "highest_filled_orbital": {"eV": 0.7, "percent_on_the_guest": 27}, "lowest_empty_orbital": {"eV": 1.81, "percent_on_the_guest": 34}}, "-2": {"nearest_atoms_Å": {"P": [2.35, 2.35, 2.36, 2.36]}, "guest_off_its_site_Å": 0.01, "largest_move_of_a_host_atom_Å": 0.09, "the_cell's_moment_μB": 1, "moment_on_the_guest_μB": 0.41, "highest_filled_orbital": {"eV": 1.14, "percent_on_the_guest": 29}, "lowest_empty_orbital": {"eV": 2.15, "percent_on_the_guest": 34}}}}, "DD-RSH-CAM": {"moments_and_shares": "Hirshfeld's and Voronoi's, in our DFT code", "nearest_atoms_of_the_replaced_atom_Å": {"P": [2.38, 2.38, 2.38, 2.38]}, "by_charge": {"+2": {"nearest_atoms_Å": {"P": [2.31, 2.31, 2.32, 2.32]}, "guest_off_its_site_Å": 0.06, "largest_move_of_a_host_atom_Å": 0.12, "the_cell's_moment_μB": 1, "moment_on_the_guest_μB": 0.28, "highest_filled_orbital": {"eV": -0.29, "percent_on_the_guest": 16}, "lowest_empty_orbital": {"eV": 0.76, "percent_on_the_guest": 23}}, "+1": {"nearest_atoms_Å": {"P": [2.32, 2.32, 2.33, 2.33]}, "guest_off_its_site_Å": 0.14, "largest_move_of_a_host_atom_Å": 0.19, "the_cell's_moment_μB": 0, "highest_filled_orbital": {"eV": -0.05, "percent_on_the_guest": 18}, "lowest_empty_orbital": {"eV": 1.19, "percent_on_the_guest": 25}}, "0": {"nearest_atoms_Å": {"P": [2.36, 2.36, 2.36, 2.36]}, "guest_off_its_site_Å": 0.01, "largest_move_of_a_host_atom_Å": 0.03, "the_cell's_moment_μB": 3, "moment_on_the_guest_μB": 1.05, "highest_filled_orbital": {"eV": 0.19, "percent_on_the_guest": 21}, "lowest_empty_orbital": {"eV": 1.56, "percent_on_the_guest": 30}}, "-1": {"nearest_atoms_Å": {"P": [2.35, 2.35, 2.37, 2.37]}, "guest_off_its_site_Å": 0.17, "largest_move_of_a_host_atom_Å": 0.11, "the_cell's_moment_μB": 2, "moment_on_the_guest_μB": 0.79, "highest_filled_orbital": {"eV": 0.66, "percent_on_the_guest": 24}, "lowest_empty_orbital": {"eV": 2.07, "percent_on_the_guest": 33}}, "-2": {"nearest_atoms_Å": {"P": [2.35, 2.35, 2.36, 2.36]}, "guest_off_its_site_Å": 0.01, "largest_move_of_a_host_atom_Å": 0.1, "the_cell's_moment_μB": 1, "moment_on_the_guest_μB": 0.43, "highest_filled_orbital": {"eV": 1.12, "percent_on_the_guest": 30}, "lowest_empty_orbital": {"eV": 2.4, "percent_on_the_guest": 33}}}}}, "structure": {"host": {"relaxed_in": "r²SCAN", "relaxed_by": "our DFT code", "cell": {"a": 5.473}, "sites": [["Ga", "1a", 0, 0, 0], ["Al", "3c", 0, 0.5, 0.5], ["P", "4e", 0.2502, 0.2502, 0.2502]], "starting_structure": "an ordered model of a disordered alloy, made by putting other elements into a structure from the Materials Project or the Crystallography Open Database and relaxing it with the learned potential PET-OMat"}, "defect_in_r²SCAN": {"supercell_vectors_Å": [[-5.473, -5.473, 5.473], [-5.473, 5.473, 5.473], [-5.473, 0.0, -10.945]], "the_16_nearest_atoms_from_the_guest_by_charge_Å": {"+2": [["P", 1.37, 1.36, 1.3], ["P", -1.38, 1.37, -1.29], ["P", 1.43, -1.25, -1.35], ["P", -1.43, -1.25, 1.37], ["Al", -0.06, -2.66, -2.71], ["Al", 0.06, -2.66, 2.72], ["Al", -2.78, -2.69, -0.04], ["Al", 2.79, -2.69, 0.04], ["Al", 0.03, 2.77, -2.73], ["Al", -0.03, 2.77, 2.73], ["Al", -2.78, -0.01, -2.74], ["Al", 2.78, -0.01, 2.74], ["Al", 2.78, 2.8, -0.06], ["Al", -2.78, 2.8, 0.07], ["Al", -2.8, 0.1, 2.79], ["Al", 2.8, 0.1, -2.78]], "+1, not settled": [["P", 1.51, -1.15, -1.36], ["P", -1.5, -1.14, 1.39], ["P", 1.39, 1.4, 1.27], ["P", -1.41, 1.42, -1.23], ["Al", -0.04, -2.53, -2.66], ["Al", 0.03, -2.53, 2.69], ["Al", -2.81, -2.59, 0.01], ["Al", 2.81, -2.6, 0.02], ["Al", 0.0, 2.81, -2.66], ["Al", -2.79, 0.09, -2.7], ["Al", -0.01, 2.81, 2.69], ["Al", 2.78, 0.09, 2.73], ["Al", 2.83, 0.16, -2.78], ["Al", 2.78, 2.86, -0.04], ["Al", -2.83, 0.17, 2.81], ["Al", -2.79, 2.86, 0.07]], "0, not settled": [["P", 1.37, 1.37, 1.37], ["P", 1.37, -1.36, -1.37], ["P", -1.36, 1.37, -1.37], ["P", -1.37, -1.37, 1.37], ["Al", -2.73, -2.73, -0.01], ["Al", 2.73, -2.73, 0.0], ["Al", 0.01, -2.73, 2.73], ["Al", -2.73, 0.01, 2.74], ["Al", -0.01, -2.73, -2.74], ["Al", 2.74, 0.0, 2.73], ["Al", -2.74, 0.0, -2.74], ["Al", -0.01, 2.74, 2.73], ["Al", 2.74, 0.01, -2.74], ["Al", -2.73, 2.74, 0.0], ["Al", 0.01, 2.74, -2.74], ["Al", 2.74, 2.74, -0.01]], "-1, not settled": [["P", 1.45, -1.2, -1.42], ["P", -1.45, -1.19, 1.43], ["P", -1.35, 1.47, -1.31], ["P", 1.34, 1.46, 1.33], ["Al", 0.02, -2.56, -2.71], ["Al", -0.02, -2.55, 2.72], ["Al", 2.75, -2.57, -0.02], ["Al", -2.75, -2.57, 0.04], ["Al", -2.73, 0.16, -2.7], ["Al", 2.72, 0.16, 2.72], ["Al", -0.02, 2.84, -2.69], ["Al", 2.78, 0.14, -2.76], ["Al", 0.01, 2.84, 2.71], ["Al", -2.78, 0.14, 2.78], ["Al", 2.72, 2.85, 0.01], ["Al", -2.73, 2.86, 0.01]], "-2": [["P", -1.39, -1.29, 1.4], ["P", 1.39, -1.3, -1.4], ["P", -1.39, 1.31, -1.4], ["P", 1.38, 1.31, 1.4], ["Al", 2.71, -2.67, -0.04], ["Al", 2.7, 2.68, 0.03], ["Al", -2.7, 2.68, -0.03], ["Al", -2.71, -2.67, 0.04], ["Al", -0.03, 2.69, -2.71], ["Al", -0.05, -2.68, 2.72], ["Al", 0.04, -2.68, -2.72], ["Al", 0.02, 2.69, 2.71], ["Al", 2.74, 0.04, 2.76], ["Al", -2.75, 0.04, -2.76], ["Al", 2.76, -0.03, -2.75], ["Al", -2.77, -0.03, 2.75]]}}}, "notes": {"on all the methods": ["Charges from +3 to −3 were calculated, in a supercell of 48 atoms whose images lie 9.5 Å apart. There, at one mean-value k-point, away from Γ, VASP relaxed 50 defect structures with PBEsol, and then, with r²SCAN, the best at each charge that the defect held. A relaxation stops, often at its first step in the second functional, once it is predicted to gain under 4 meV more in the first or 8 meV in the second (16 after its first step), and that gain is counted. One that runs out of steps may have up to 50 meV left. The size correction (after Kumagai and Oba) uses a static permittivity of 10.0. Of the structures in PBEsol, 24 began from random distortions, at charges of +2, +1, 0, −1, −2 and −3. Where PBEsol left other forms near the best there, the lowest few were relaxed in r²SCAN too. That stage found no clearly lower state that is counted.", "Only the nearest neighbours are listed, so longer bonds may be left out.", "Every value leaves out spin–orbit coupling, which in r²SCAN narrows the host's gap by 0.02 eV (1%). It is strong in the 5d shell of Pt, so any level or spin that involves that shell is less sure.", "The host was relaxed with its symmetry kept. On a coarser k-mesh that both codes took, VASP's gap with the supercell's PAW files differs from our DFT code's in HSE06 by +0.003 eV (+0.1%), and in DD-RSH-CAM by +0.009 eV (+0.4%).", "DD-RSH-CAM's share of exact exchange comes from the electronic permittivity in r²SCAN, and wasn't made self-consistent. Fitted to the screening in the random-phase approximation on r²SCAN's bands, its inverse range is 1.24 Å⁻¹.", "The search can still miss a lower structure. In 91 settled defects of a random sample, twelve further random starting structures at each charge that they held lowered the least energy at some Fermi level by over 0.1 eV in 11, in r²SCAN's first supercell. The median of those falls was 0.4 eV (17% of the gap), and the largest 1.9 eV. Counting unstable charges too, 27 of 424 states fell by over 0.1 eV. This record's values include no such further random structures.", "To scale any error here, 0.1 eV is 4.3% of this crystal's gap in HSE06. The tests and other runs of ours that the methods' notes cite mostly used earlier builds of the programs."], "on r²SCAN": ["Aligned by the mean electrostatic potential, HSE06's valence-band top lies 0.29 eV below r²SCAN's, and its conduction-band bottom 0.08 eV above r²SCAN's, whose gap is 1.94 eV with the supercell's settings. Unless it is said below, a deep level stays put while those edges move, so its depth changes by that edge's shift.", "With r²SCAN, VASP also relaxed the states that are stable or nearly so in a larger supercell, of 96 atoms whose images lie 13.4 Å apart, and corrected them likewise. That changed their energies by −0.36 eV at +2, −0.19 eV at +1, −0.09 eV at 0, +0.02 eV at −1, −0.06 eV at −2 and −0.12 eV at −3. The results include those changes, while the structures and the relaxation that follows a capture are the first cell's. Any other charge takes the change of the nearest one that was repeated. Counting from the valence-band top, the first cell alone gave (+1/0) at 0.55 eV; (0/−1) at 1.26 eV; (−1/−2) at 2.00 eV. A still larger cell might move (+2/+1) and (0/−1) by up to as much again, either way.", "At a charge of +1, it has 4 P at 2.34 Å, where Ga had 4 P at 2.37 Å. At a charge of 0, with three unpaired electrons and 51% of the atoms' spin on one Pt, it has 4 P at 2.37 Å, where Ga had 4 P at 2.37 Å. At a charge of +2, with one unpaired electron and 43% of the atoms' spin on one Pt, it has 4 P at 2.33 Å, where Ga had 4 P at 2.37 Å. At a charge of −1, with two unpaired electrons and 56% of the atoms' spin on one Pt, it has 4 P at 2.35 to 2.39 Å, where Ga had 4 P at 2.37 Å. At a charge of −2, with one unpaired electron and 59% of the atoms' spin on one Pt, it has 4 P at 2.36 Å, where Ga had 4 P at 2.37 Å.", "These energies put the crystal 3 meV per atom above its competing phases of other formulas, which is within the functional's error, so it is taken as level with them, which narrows the chemical potentials' range or fixes them.", "At a charge of −1 the defect can capture a hole from the valence-band top, which frees 1.38 eV. The atoms then move, by 2.3 amu^½ Å in mass-weighted distance, and give 0.21 eV to phonons, so the emission peaks at 1.17 eV. Of that relaxation, 0.05 eV is the correction for the cell's size, mostly for the ions' polarisation beyond it. The motion and its forces are only those within the cell. By the forces that set off that motion, the phonons' mean energy is 35 meV, and so the Huang–Rhys factor is 6.0. That makes the band 0.20 eV wide at half its height in the cold, and 0.26 eV at 300 K. The two states' parabolas cross 1.6 eV up, which is the classical barrier to capture without light. Any error in HSE06's gap passes into these energies. Stiff modes rule the phonons' mean energy, so the Huang–Rhys factor is a lower bound. This isn't the light of a transition within Pt's own d or f shells, which wasn't calculated. In our tests of an earlier version of this method in GaN, emission peaks were 0.15 to 0.9 eV too low, or 4 to 26% of its gap.", "Where Pt has a partly filled d or f shell, its levels are less sure, since r²SCAN misplaces such a shell. The spin isn't settled, since in the first supercell, with two unpaired electrons the charge of +1 lies only about 0.04 eV higher than with none; and with one unpaired electron the charge of 0 lies only about 0.03 eV higher than with three; and with no unpaired electrons the charge of −1 lies only about 0.05 eV higher than with two. That near the valence-band top, and at so high a charge, (+2/+1) may not lie in the gap at all, given the error of the correction for the cell's size.", "At a charge of +3, where it isn't stable, the last carriers may be the band's own, which only so small a cell holds near the defect. The size correction reaches 1.6 eV in the first supercell, so the energy at a charge of +3 and −3 is less sure. The level (+2/+1) lies inside r²SCAN's own valence band, and would leave the gap if it moved with that edge to HSE06's.", "The chemical potentials rest on energies at 0 K in r²SCAN, by our DFT code, of the elements, the host and any competing phases, each relaxed within its symmetry and searched for lower magnetic states in small cells. Those phases were picked from lists of known and predicted crystals by earlier calculations and learned potentials' estimates, so one may have been missed. Unmeasured cells that seem to be only the host with a little of the guest weren't counted."], "on HSE06": ["Our DFT code then relaxed the perfect cell and ten of the defect's structures in HSE06, on the same lattice. The perfect cell's atoms hardly moved. The valence-band top and the gap of 2.31 eV are HSE06's by our DFT code for the crystal's own cell, whose atoms were relaxed likewise, but on a k-mesh and with its symmetry kept. That hardly changed the gap.", "At each structure's end our DFT code searched for a lower electronic state, with the net spin free. The atoms were held in that search, so it can miss a state that is lower only once they have moved. For the states that count it found none more than 0.03 eV lower.", "With r²SCAN, VASP also relaxed the states that are stable or nearly so in a larger supercell, of 96 atoms whose images lie 13.4 Å apart, and corrected them likewise. That changed their energies by −0.36 eV at +2, −0.19 eV at +1, −0.09 eV at 0, +0.02 eV at −1, −0.06 eV at −2 and −0.12 eV at −3. HSE06 wasn't run in that cell, and its energies at those charges are given the same changes. A still larger cell might move a level by up to as much again, either way. Any other charge takes the change of the nearest one that was repeated.", "As the Fermi level rises through the gap, the defect's charge goes from +1 to 0, then −1, then −2. (+1/0) lies 0.59 eV above the valence-band top and 1.71 eV below the conduction-band bottom. (0/−1) lies 1.28 eV above the valence-band top and 1.03 eV below the conduction-band bottom. (−1/−2) lies 1.84 eV above the valence-band top and 0.46 eV below the conduction-band bottom.", "Counting from the valence-band top, the study from r²SCAN's energies, in the same gap, has (+2/+1) at 0.16 eV; (+1/0) at 0.65 eV; (0/−1) at 1.38 eV; (−1/−2) at 1.91 eV.", "At a charge of +1, it has 4 P at 2.33 Å, where Ga had 4 P at 2.37 Å. At a charge of 0, with three unpaired electrons and 35% of the atoms' spin on one Pt, it has 4 P at 2.36 Å, where Ga had 4 P at 2.37 Å. At a charge of −1, with two unpaired electrons and 38% of the atoms' spin on one Pt, it has 4 P at 2.35 to 2.37 Å, where Ga had 4 P at 2.37 Å. At a charge of −2, with one unpaired electron and 41% of the atoms' spin on one Pt, it has 4 P at 2.36 Å, where Ga had 4 P at 2.37 Å.", "The defect's own relaxation in HSE06 gained 0.01 eV at +3, 0.01 eV at +2, 0.01 eV at +1, 0.00 eV at 0, 0.00 eV at −1, 0.00 eV at −2 and 0.00 eV at −3.", "At a charge of −1 the defect can capture a hole from the valence-band top, which frees 1.28 eV. The atoms then move, by 2.7 amu^½ Å in mass-weighted distance, and give 0.26 eV to phonons, so the emission peaks at 1.02 eV. Of that relaxation, 0.05 eV is the correction for the cell's size, mostly for the ions' polarisation beyond it. The motion and its forces are only those within the cell. By the forces that set off that motion, the phonons' mean energy is 35 meV, and so the Huang–Rhys factor is 7.5. That makes the band 0.23 eV wide at half its height in the cold, and 0.29 eV at 300 K. The two states' parabolas cross 0.99 eV up, which is the classical barrier to capture without light. Any error in HSE06's gap passes into these energies. Stiff modes rule the phonons' mean energy, so the Huang–Rhys factor is a lower bound. This isn't the light of a transition within Pt's own d or f shells, which wasn't calculated. This hybrid's light, as it's calculated here, wasn't checked against measurement.", "Where Pt has a partly filled d or f shell, its levels are less sure, since its starting structures and spins come from semilocal functionals, and a hybrid too can misplace such a shell."], "on DD-RSH-CAM": ["Our DFT code then relaxed the perfect cell and ten of the defect's structures in DD-RSH-CAM, on the same lattice. The perfect cell's atoms moved by up to 0.01 Å, which gained 0.01 eV, and the defect's structures were given the same moves beforehand. The valence-band top and the gap of 2.46 eV are DD-RSH-CAM's by our DFT code for the crystal's own cell, whose atoms were relaxed likewise, but on a k-mesh and with its symmetry kept. That widened the gap by 0.01 eV. DD-RSH-CAM's share of exact exchange falls from 100% at short range to 13% at long range, which is the inverse of the crystal's electronic permittivity, and is half way between at 0.4 Å.", "At each structure's end our DFT code searched for a lower electronic state, with the net spin free. The atoms were held in that search, so it can miss a state that is lower only once they have moved. For the states that count it found none more than 0.03 eV lower.", "With r²SCAN, VASP also relaxed the states that are stable or nearly so in a larger supercell, of 96 atoms whose images lie 13.4 Å apart, and corrected them likewise. That changed their energies by −0.36 eV at +2, −0.19 eV at +1, −0.09 eV at 0, +0.02 eV at −1, −0.06 eV at −2 and −0.12 eV at −3. DD-RSH-CAM wasn't run in that cell, and its energies at those charges are given the same changes. A still larger cell might move a level by up to as much again, either way. Any other charge takes the change of the nearest one that was repeated.", "As the Fermi level rises through the gap, the defect's charge goes from +2 to +1, then 0, then −1, then −2. (+2/+1) lies 0.08 eV above the valence-band top and 2.39 eV below the conduction-band bottom. (+1/0) lies 0.67 eV above the valence-band top and 1.79 eV below the conduction-band bottom. (0/−1) lies 1.38 eV above the valence-band top and 1.08 eV below the conduction-band bottom. (−1/−2) lies 1.96 eV above the valence-band top and 0.50 eV below the conduction-band bottom.", "Counting from the valence-band top, the study from r²SCAN's energies, in HSE06's gap of 2.3 eV, has (+2/+1) at 0.16 eV; (+1/0) at 0.65 eV; (0/−1) at 1.38 eV; (−1/−2) at 1.91 eV. That puts (+2/+1) 2.15 eV, (+1/0) 1.65 eV, (0/−1) 0.93 eV and (−1/−2) 0.40 eV below HSE06's conduction-band bottom.", "At a charge of +1, it has 4 P at 2.33 Å, where Ga had 4 P at 2.38 Å. At a charge of +2, with one unpaired electron and 57% of the atoms' spin on one Pt and two P, it has 4 P at 2.31 Å, where Ga had 4 P at 2.38 Å. At a charge of 0, with three unpaired electrons and 35% of the atoms' spin on one Pt, it has 4 P at 2.36 Å, where Ga had 4 P at 2.38 Å. At a charge of −1, with two unpaired electrons and 40% of the atoms' spin on one Pt, it has 4 P at 2.35 to 2.37 Å, where Ga had 4 P at 2.38 Å. At a charge of −2, with one unpaired electron and 42% of the atoms' spin on one Pt, it has 4 P at 2.35 Å, where Ga had 4 P at 2.38 Å.", "The defect's own relaxation in DD-RSH-CAM gained 0.02 eV at +3, 0.02 eV at +2, 0.02 eV at +1, 0.01 eV at 0, 0.01 eV at −1, 0.01 eV at −2 and 0.01 eV at −3.", "At a charge of −1 the defect can capture a hole from the valence-band top, which frees 1.38 eV. The atoms then move, by 2.8 amu^½ Å in mass-weighted distance, and give 0.28 eV to phonons, so the emission peaks at 1.11 eV. Of that relaxation, 0.05 eV is the correction for the cell's size, mostly for the ions' polarisation beyond it. The motion and its forces are only those within the cell. By the forces that set off that motion, the phonons' mean energy is 35 meV, and so the Huang–Rhys factor is 7.9. That makes the band 0.23 eV wide at half its height in the cold, and 0.30 eV at 300 K. The two states' parabolas cross 1.1 eV up, which is the classical barrier to capture without light. Any error in DD-RSH-CAM's gap passes into these energies. Stiff modes rule the phonons' mean energy, so the Huang–Rhys factor is a lower bound. This isn't the light of a transition within Pt's own d or f shells, which wasn't calculated. This hybrid's light, as it's calculated here, wasn't checked against measurement.", "Where Pt has a partly filled d or f shell, its levels are less sure, since its starting structures and spins come from semilocal functionals, and a hybrid too can misplace such a shell. That near the valence-band top, and at so high a charge, (+2/+1) may not lie in the gap at all, given the error of the correction for the cell's size."]}, "run_times": ["HSE06 single point, with a search for lower states, in our DFT code, 2 runs (48 atoms): 189 to 214 s each on 8 vCPUs (Intel Xeon).", "HSE06 relaxation, with a search for lower states, in our DFT code, 11 runs (48 atoms): 49 to 367 s each on 8 vCPUs (AMD EPYC, Intel Xeon).", "HSE06 band edges of the host in our DFT code, 2 runs (8 atoms): 7 to 10 s each on 16 vCPUs (AMD EPYC, Intel Xeon).", "HSE06 relaxation of the host's own cell in our DFT code (8 atoms): 13 s on 8 vCPUs (AMD EPYC).", "DD-RSH-CAM single point, with a search for lower states, in our DFT code, 2 runs (48 atoms): 113 to 171 s each on 8 vCPUs (AMD EPYC, Intel Xeon).", "DD-RSH-CAM relaxation, with a search for lower states, in our DFT code, 11 runs (48 atoms): 48 to 685 s each on 8 vCPUs (AMD EPYC, Intel Xeon).", "DD-RSH-CAM band edges of the host in our DFT code, 2 runs (8 atoms): 14 to 15 s each on 16 vCPUs (Intel Xeon).", "DD-RSH-CAM relaxation of the host's own cell in our DFT code (8 atoms): 17 s on 8 vCPUs (AMD EPYC).", "HSE06 single point of a reference in our DFT code, 2 runs (1 to 4 atoms): 9 to 31 s each on 8 vCPUs (AMD EPYC).", "r²SCAN single point, with a search for lower states, in our DFT code, 6 runs (48 atoms): 39 to 190 s each on 8 vCPUs (AMD EPYC, Intel Xeon).", "r²SCAN single point of a reference in our DFT code, 2 runs (1 to 4 atoms): 3 to 5 s each on 8 vCPUs (AMD EPYC).", "G₀W₀ of the host in our DFT code (8 atoms): 9 s on 16 vCPUs (AMD EPYC).", "G₀W₀ of a doped supercell in our DFT code (48 atoms): 38 s on 16 vCPUs (AMD EPYC)."]}